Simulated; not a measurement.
{"material": "amorphous Sn₀.₉Si₀.₁O₂ on InGaAs₂", "family": "amorphous insulators on silicon, germanium and other cubic channels", "design": {"channel": "InGaAs2", "host": "Sn", "guest": "Si", "share": 0.1, "nitrogen": 0}, "what": "one periodic stack of amorphous Sn₀.₉Si₀.₁O₂ and InGaAs₂(001), with two interfaces", "formula": "Ga24In24Sn45As40O112Si5", "method": "A stack is periodic, with two abrupt interfaces on InGaAs₂(001), and has no native oxide, interlayer, hydrogen or fixed charge. Both of the channel's faces end in Ga and In. The insulator has just enough extra anions to take the electrons of the faces' cut bonds. The channel is an unstrained, ordered cell of eight atoms, and not a random alloy. The insulator was melted and quenched between the faces by the learned potential PET-MAD, with every mass set to 25 u, under restraints that keep the channel whole, its back bonds free of anions, the anions apart and the film unpolarised. Then r²SCAN relaxed it for up to about eight steps at one k-point, with the channel's inner planes held, and lined up the two sides by the potentials at their atoms. The insulator's edges are medians over 6 cells of the glass alone, which PET-MAD quenched and r²SCAN relaxed. They are from PBE0 with 1/ε∞ of exact exchange, in one snapshot of PET-MAD's zero-point and 300 K vibrations. The channel's edges are HSE06's at r²SCAN's lattice, with the valence edge raised as spin–orbit coupling raises r²SCAN's. The code is our DFT code, but for the channel's lattice and spin–orbit shift and the glass's ε∞, which are VASP's.", "check_against_measurements": {"summary": "This method failed its check, against internal photoemission from one group on 12 channels and photoemission from seven groups on silicon. Between channels, a change in the insulator's conduction edge over the channel's valence edge was 0.68 eV off (root mean square), where 0.5 was allowed and predicting no change gives 0.70. A change of insulator was 0.69 eV off for electrons, against 0.64, and 0.87 for holes, against 0.92. Without silica, both were about twice as far off as predicting no change. Against internal photoemission, the conduction edges of insulators other than silica lay 0.5 eV too low on silicon, on average, and 0.5 eV too high on germanium. Barriers for holes were 0.7 eV too high on average, and Al₂O₃'s and HfO₂'s on silicon 0.9 to 2.3 eV too high. Nine of the alloy channels weren't compared, SiGe among them. The channel's gap, which the barrier for electrons subtracts, is unchecked, as are the density, the permittivity and the bonds.", "properties": {}}, "caveats": ["The potential feels no long-range field, and it sets where the ions near the interface end up, and so the interface's dipole. Melting eight pairs again in r²SCAN moved their mean barriers by up to 0.7 eV, and the standard errors leave that out.", "A stack has a gap if r²SCAN gives it over 0.3 eV at its one k-point. The others are averaged in, and the mean is unsound if they are the majority.", "By our own rule, a cell is partly crystallised if its cations' strongest Bragg peak is over half a perfect crystal's. Glassy ones have 0.15 to 0.4 of it, and some lie between.", "The hybrid's gaps of these glasses can miss those of real films by about 2 eV either way. Silica's is 9.9 eV against a measured 8.9 (Afanas'ev and Stesmans, 2000)."], "this_stack": {"electron_barrier_ev": null, "hole_barrier_ev": null, "r2scan_gap_at_one_k_point_ev": 0.045}, "mean_of_all_stacks": {"electron_barrier_ev": null, "hole_barrier_ev": null, "percent_with_a_gap": 10.0}, "partly_crystallised": false, "strongest_bragg_peak_of_the_cations": 0.171, "mean_atom_of_the_channel_faces": {"bonds_to_insulator_anions": 2.438, "bonds_to_insulator_cations": 0.0, "bonds_along_the_face": 0.0, "share_with_under_four_bonds": 0.062}, "largest_force_left_ev_angstrom": 0.064, "quench_ps": 14.4, "structure_from_learned_potential": {"lattice_angstrom": [[11.782, 0.0, 0.0], [0.0, 11.782, 0.0], [0.0, 0.0, 32.104]], "sites_fractional": [["Ga", 0.0013, 0.9639, 0.4668], ["In", 0.2206, 0.2207, 0.4622], ["Ga", 0.9915, 0.5192, 0.4435], ["In", 0.2628, 0.7465, 0.4563], ["Ga", 0.4361, 0.0019, 0.4743], ["In", 0.7876, 0.3057, 0.4661], ["Ga", 0.5178, 0.5861, 0.4774], ["In", 0.7607, 0.7589, 0.4456], ["As", 0.1108, 0.3695, 0.4129], ["As", 0.3804, 0.1294, 0.4152], ["As", 0.1117, 0.8639, 0.4112], ["As", 0.4003, 0.6245, 0.413], ["As", 0.6085, 0.3803, 0.4209], ["As", 0.8898, 0.1281, 0.4231], ["As", 0.5979, 0.8862, 0.4178], ["As", 0.8766, 0.6311, 0.3974], ["Ga", 0.995, 0.2453, 0.3685], ["In", 0.2482, 0.9986, 0.3691], ["Ga", 0.004, 0.7548, 0.3622], ["In", 0.2524, 0.497, 0.3693], ["Ga", 0.5086, 0.2533, 0.3706], ["In", 0.7475, 0.0064, 0.3731], ["Ga", 0.5057, 0.7573, 0.3674], ["In", 0.7342, 0.4847, 0.3666], ["As", 0.1151, 0.125, 0.3211], ["As", 0.385, 0.375, 0.3211], ["As", 0.1151, 0.625, 0.3211], ["As", 0.385, 0.875, 0.3211], ["As", 0.6151, 0.125, 0.3211], ["As", 0.885, 0.375, 0.3211], ["As", 0.6151, 0.625, 0.3211], ["As", 0.885, 0.875, 0.3211], ["Ga", 0.0, 0.0, 0.2752], ["In", 0.25, 0.25, 0.2752], ["Ga", 0.0, 0.5, 0.2752], ["In", 0.25, 0.75, 0.2752], ["Ga", 0.5, 0.0, 0.2752], ["In", 0.75, 0.25, 0.2752], ["Ga", 0.5, 0.5, 0.2752], ["In", 0.75, 0.75, 0.2752], ["As", 0.1151, 0.375, 0.2294], ["As", 0.385, 0.125, 0.2294], ["As", 0.1151, 0.875, 0.2294], ["As", 0.385, 0.625, 0.2294], ["As", 0.6151, 0.375, 0.2294], ["As", 0.885, 0.125, 0.2294], ["As", 0.6151, 0.875, 0.2294], ["As", 0.885, 0.625, 0.2294], ["Ga", 0.0, 0.25, 0.1835], ["In", 0.25, 0.0, 0.1835], ["Ga", 0.0, 0.75, 0.1835], ["In", 0.25, 0.5, 0.1835], ["Ga", 0.5, 0.25, 0.1835], ["In", 0.75, 0.0, 0.1835], ["Ga", 0.5, 0.75, 0.1835], ["In", 0.75, 0.5, 0.1835], ["As", 0.1151, 0.125, 0.1376], ["As", 0.385, 0.375, 0.1376], ["As", 0.1151, 0.625, 0.1376], ["As", 0.385, 0.875, 0.1376], ["As", 0.6151, 0.125, 0.1376], ["As", 0.885, 0.375, 0.1376], ["As", 0.6151, 0.625, 0.1376], ["As", 0.885, 0.875, 0.1376], ["Ga", 0.005, 0.9977, 0.0897], ["In", 0.255, 0.2435, 0.0883], ["Ga", 0.9995, 0.5019, 0.0928], ["In", 0.2437, 0.7556, 0.0896], ["Ga", 0.4987, 0.9994, 0.0926], ["In", 0.7609, 0.2404, 0.0926], ["Ga", 0.5022, 0.4987, 0.0952], ["In", 0.7535, 0.751, 0.0874], ["As", 0.1153, 0.3824, 0.0477], ["As", 0.3898, 0.1119, 0.0417], ["As", 0.1346, 0.9026, 0.0413], ["As", 0.3758, 0.6054, 0.0515], ["As", 0.6305, 0.3792, 0.053], ["As", 0.8952, 0.1267, 0.0428], ["As", 0.6213, 0.8917, 0.0456], ["As", 0.901, 0.6243, 0.0425], ["Ga", 0.9931, 0.2776, 0.9992], ["In", 0.3048, 0.9918, 0.9724], ["Ga", 0.0492, 0.75, 0.001], ["In", 0.2234, 0.5045, 0.9929], ["Ga", 0.5414, 0.2307, 0.0118], ["In", 0.7671, 0.0229, 0.9879], ["Ga", 0.4706, 0.7688, 0.0236], ["In", 0.7638, 0.488, 0.9998], ["Sn", 0.2993, 0.729, 0.9389], ["Sn", 0.5749, 0.4724, 0.7712], ["Sn", 0.3288, 0.3436, 0.8442], ["Sn", 0.1666, 0.0977, 0.631], ["Si", 0.9174, 0.0764, 0.8876], ["O", 0.0992, 0.1641, 0.6909], ["O", 0.1427, 0.2786, 0.6262], ["O", 0.2104, 0.0153, 0.7674], ["O", 0.328, 0.0288, 0.8386], ["Sn", 0.0636, 0.0556, 0.7384], ["O", 0.0594, 0.4899, 0.6472], ["O", 0.5436, 0.1016, 0.8609], ["O", 0.8713, 0.6873, 0.5225], ["O", 0.5255, 0.9576, 0.521], ["Si", 0.8356, 0.7826, 0.9511], ["O", 0.4976, 0.2973, 0.9622], ["O", 0.7828, 0.0104, 0.5435], ["O", 0.819, 0.5898, 0.6612], ["Sn", 0.6985, 0.5543, 0.9069], ["Sn", 0.5348, 0.1703, 0.9208], ["O", 0.0661, 0.4667, 0.8671], ["O", 0.4074, 0.6878, 0.5883], ["Sn", 0.8302, 0.028, 0.7896], ["O", 0.4817, 0.3732, 0.8148], ["O", 0.7521, 0.8728, 0.7945], ["Sn", 0.5078, 0.3642, 0.6643], ["O", 0.3588, 0.7164, 0.823], ["Sn", 0.5994, 0.1453, 0.7179], ["O", 0.1428, 0.8523, 0.8357], ["Si", 0.7331, 0.0806, 0.583], ["O", 0.565, 0.2077, 0.663], ["O", 0.1761, 0.402, 0.7069], ["Si", 0.2046, 0.2527, 0.9345], ["O", 0.0236, 0.0124, 0.6182], ["O", 0.4618, 0.9252, 0.7778], ["O", 0.4858, 0.3784, 0.7278], ["O", 0.7538, 0.3654, 0.531], ["O", 0.8781, 0.4643, 0.4779], ["O", 0.1, 0.6329, 0.8084], ["O", 0.9086, 0.7016, 0.7519], ["Sn", 0.5079, 0.6832, 0.8495], ["Sn", 0.7793, 0.6838, 0.7159], ["Sn", 0.8364, 0.2934, 0.7713], ["Sn", 0.0729, 0.8156, 0.8923], ["O", 0.8184, 0.4465, 0.8927], ["O", 0.2919, 0.4821, 0.8829], ["Sn", 0.4066, 0.9822, 0.666], ["O", 0.6708, 0.4066, 0.6404], ["Sn", 0.4446, 0.0608, 0.5688], ["O", 0.6737, 0.6134, 0.4769], ["O", 0.9169, 0.1384, 0.751], ["Sn", 0.2151, 0.9896, 0.5249], ["O", 0.9785, 0.7758, 0.9448], ["O", 0.1731, 0.7607, 0.7471], ["O", 0.3305, 0.9194, 0.5648], ["Sn", 0.3795, 0.0738, 0.7751], ["O", 0.7046, 0.5192, 0.7259], ["Sn", 0.7865, 0.4062, 0.6865], ["O", 0.8578, 0.3384, 0.9746], ["Sn", 0.2307, 0.4716, 0.6464], ["O", 0.5717, 0.9558, 0.6884], ["O", 0.6373, 0.5782, 0.5591], ["Sn", 0.8612, 0.3395, 0.5804], ["O", 0.7089, 0.0273, 0.7419], ["O", 0.9249, 0.3792, 0.7218], ["O", 0.7625, 0.9984, 0.6245], ["O", 0.0755, 0.2505, 0.9523], ["Sn", 0.0648, 0.3186, 0.839], ["O", 0.1856, 0.6852, 0.987], ["O", 0.1736, 0.6674, 0.8951], ["O", 0.0389, 0.006, 0.8864], ["O", 0.2337, 0.3307, 0.5103], ["O", 0.7777, 0.8627, 0.9161], ["O", 0.2668, 0.6316, 0.663], ["O", 0.2586, 0.4603, 0.5834], ["Sn", 0.7617, 0.831, 0.8561], ["Sn", 0.7726, 0.5399, 0.522], ["O", 0.9373, 0.2142, 0.8755], ["Sn", 0.1547, 0.0196, 0.8315], ["O", 0.1157, 0.499, 0.9431], ["O", 0.4977, 0.5276, 0.6427], ["O", 0.4545, 0.7086, 0.5081], ["Sn", 0.4351, 0.4371, 0.9294], ["O", 0.4564, 0.0155, 0.9289], ["Sn", 0.0575, 0.7025, 0.5223], ["O", 0.6286, 0.7436, 0.729], ["O", 0.3189, 0.2319, 0.7846], ["O", 0.988, 0.9477, 0.7849], ["O", 0.0743, 0.8758, 0.5179], ["O", 0.668, 0.2579, 0.8912], ["O", 0.0047, 0.3425, 0.5512], ["Sn", 0.1622, 0.3044, 0.5627], ["O", 0.4157, 0.0956, 0.7137], ["O", 0.7236, 0.2734, 0.7217], ["O", 0.694, 0.3752, 0.7987], ["O", 0.3443, 0.3528, 0.6594], ["O", 0.8357, 0.0064, 0.8543], ["O", 0.8643, 0.878, 0.4821], ["O", 0.3567, 0.1023, 0.6228], ["O", 0.6302, 0.4823, 0.9567], ["Sn", 0.4889, 0.8147, 0.5539], ["O", 0.6915, 0.6761, 0.8643], ["O", 0.8486, 0.1034, 0.9312], ["O", 0.0837, 0.1609, 0.8123], ["O", 0.2081, 0.8741, 0.9277], ["Sn", 0.1813, 0.8046, 0.6878], ["O", 0.8934, 0.3341, 0.6438], ["O", 0.0354, 0.9192, 0.7019], ["O", 0.8938, 0.7909, 0.5974], ["O", 0.7613, 0.1753, 0.8089], ["O", 0.4385, 0.2974, 0.8887], ["Sn", 0.0168, 0.7713, 0.7921], ["O", 0.36, 0.1069, 0.5158], ["Sn", 0.3403, 0.5761, 0.5442], ["O", 0.7984, 0.8281, 0.6764], ["O", 0.2847, 0.3536, 0.9549], ["O", 0.4385, 0.4831, 0.5094], ["Sn", 0.253, 0.644, 0.786], ["O", 0.4242, 0.7817, 0.8969], ["O", 0.371, 0.8131, 0.6842], ["Sn", 0.9638, 0.62, 0.6197], ["Sn", 0.8143, 0.8465, 0.5434], ["Sn", 0.6091, 0.8903, 0.7541], ["Sn", 0.4536, 0.9459, 0.8718], ["O", 0.7849, 0.6542, 0.9504], ["Sn", 0.6574, 0.874, 0.6393], ["Sn", 0.8238, 0.2919, 0.9153], ["O", 0.8425, 0.5176, 0.5868], ["O", 0.0754, 0.6326, 0.4674], ["O", 0.2099, 0.4025, 0.8041], ["O", 0.4984, 0.9118, 0.6136], ["Sn", 0.9399, 0.894, 0.6475], ["O", 0.5807, 0.8533, 0.8474], ["O", 0.0436, 0.7471, 0.6548], ["O", 0.2331, 0.6868, 0.519], ["O", 0.2625, 0.1319, 0.9402], ["O", 0.0746, 0.6227, 0.5748], ["O", 0.5999, 0.116, 0.5807], ["Sn", 0.3024, 0.3736, 0.748], ["O", 0.5665, 0.6191, 0.7963], ["O", 0.6622, 0.8123, 0.5734], ["O", 0.6014, 0.7118, 0.6467], ["O", 0.3064, 0.9109, 0.4773], ["O", 0.6309, 0.1344, 0.9748], ["O", 0.3697, 0.576, 0.957], ["O", 0.346, 0.5374, 0.7532], ["O", 0.9431, 0.3732, 0.8048], ["O", 0.8248, 0.854, 0.9935], ["O", 0.5397, 0.1588, 0.7771], ["Sn", 0.6665, 0.5688, 0.6178], ["Si", 0.1573, 0.5242, 0.897], ["Sn", 0.6069, 0.2424, 0.8282], ["O", 0.116, 0.0766, 0.4841], ["O", 0.811, 0.1879, 0.5898], ["Sn", 0.0398, 0.3265, 0.6781], ["O", 0.1769, 0.1246, 0.5681], ["O", 0.5282, 0.5406, 0.8873], ["O", 0.3819, 0.8283, 0.9825], ["Sn", 0.4271, 0.682, 0.6506], ["O", 0.2317, 0.9639, 0.6661], ["O", 0.1969, 0.267, 0.8807], ["O", 0.9328, 0.7803, 0.8511]]}, "structure_after_r2scan": {"lattice_angstrom": [[11.782, 0.0, 0.0], [0.0, 11.782, 0.0], [0.0, 0.0, 32.104]], "sites_fractional": [["Ga", 0.9955, 0.9649, 0.4665], ["In", 0.2173, 0.2198, 0.4612], ["Ga", 0.9856, 0.5182, 0.444], ["In", 0.2589, 0.7451, 0.4571], ["Ga", 0.4314, 0.0012, 0.4735], ["In", 0.7851, 0.3053, 0.4669], ["Ga", 0.508, 0.5875, 0.4773], ["In", 0.7571, 0.7543, 0.4474], ["As", 0.1067, 0.3695, 0.4134], ["As", 0.3789, 0.1298, 0.4149], ["As", 0.1082, 0.864, 0.4112], ["As", 0.3953, 0.6227, 0.412], ["As", 0.6074, 0.3738, 0.4196], ["As", 0.8838, 0.1299, 0.4221], ["As", 0.5964, 0.884, 0.4186], ["As", 0.872, 0.6305, 0.3976], ["Ga", 0.9932, 0.2449, 0.3686], ["In", 0.247, 0.9973, 0.3693], ["Ga", 0.0017, 0.7525, 0.3627], ["In", 0.2483, 0.4947, 0.3693], ["Ga", 0.5046, 0.2518, 0.3694], ["In", 0.7452, 0.003, 0.3729], ["Ga", 0.5046, 0.7557, 0.3679], ["In", 0.7322, 0.4831, 0.3665], ["As", 0.1151, 0.125, 0.3211], ["As", 0.385, 0.375, 0.3211], ["As", 0.1151, 0.625, 0.3211], ["As", 0.385, 0.875, 0.3211], ["As", 0.6151, 0.125, 0.3211], ["As", 0.885, 0.375, 0.3211], ["As", 0.6151, 0.625, 0.3211], ["As", 0.885, 0.875, 0.3211], ["Ga", 0.0, 0.0, 0.2752], ["In", 0.25, 0.25, 0.2752], ["Ga", 0.0, 0.5, 0.2752], ["In", 0.25, 0.75, 0.2752], ["Ga", 0.5, 0.0, 0.2752], ["In", 0.75, 0.25, 0.2752], ["Ga", 0.5, 0.5, 0.2752], ["In", 0.75, 0.75, 0.2752], ["As", 0.1151, 0.375, 0.2294], ["As", 0.385, 0.125, 0.2294], ["As", 0.1151, 0.875, 0.2294], ["As", 0.385, 0.625, 0.2294], ["As", 0.6151, 0.375, 0.2294], ["As", 0.885, 0.125, 0.2294], ["As", 0.6151, 0.875, 0.2294], ["As", 0.885, 0.625, 0.2294], ["Ga", 0.0, 0.25, 0.1835], ["In", 0.25, 0.0, 0.1835], ["Ga", 0.0, 0.75, 0.1835], ["In", 0.25, 0.5, 0.1835], ["Ga", 0.5, 0.25, 0.1835], ["In", 0.75, 0.0, 0.1835], ["Ga", 0.5, 0.75, 0.1835], ["In", 0.75, 0.5, 0.1835], ["As", 0.1151, 0.125, 0.1376], ["As", 0.385, 0.375, 0.1376], ["As", 0.1151, 0.625, 0.1376], ["As", 0.385, 0.875, 0.1376], ["As", 0.6151, 0.125, 0.1376], ["As", 0.885, 0.375, 0.1376], ["As", 0.6151, 0.625, 0.1376], ["As", 0.885, 0.875, 0.1376], ["Ga", 0.0053, 0.9977, 0.0895], ["In", 0.2547, 0.2435, 0.0887], ["Ga", 0.0005, 0.5004, 0.0926], ["In", 0.2459, 0.7541, 0.0899], ["Ga", 0.4982, 0.0004, 0.0918], ["In", 0.7599, 0.2403, 0.0929], ["Ga", 0.5019, 0.4981, 0.0947], ["In", 0.7531, 0.7508, 0.0879], ["As", 0.1105, 0.3753, 0.047], ["As", 0.3887, 0.1147, 0.0408], ["As", 0.1371, 0.9018, 0.0407], ["As", 0.3728, 0.6005, 0.0498], ["As", 0.6291, 0.3776, 0.0525], ["As", 0.8903, 0.1219, 0.0428], ["As", 0.6185, 0.8882, 0.0448], ["As", 0.902, 0.6254, 0.0429], ["Ga", 0.9872, 0.2681, 0.9987], ["In", 0.2986, 0.9877, 0.975], ["Ga", 0.046, 0.7507, 0.0017], ["In", 0.2133, 0.5004, 0.9925], ["Ga", 0.5388, 0.235, 0.0098], ["In", 0.7573, 0.0174, 0.9893], ["Ga", 0.468, 0.764, 0.0232], ["In", 0.77, 0.4842, 0.0021], ["Sn", 0.2952, 0.723, 0.9392], ["Sn", 0.5595, 0.467, 0.77], ["Sn", 0.3127, 0.3281, 0.8422], ["Sn", 0.153, 0.0971, 0.6301], ["Si", 0.909, 0.0723, 0.8878], ["O", 0.083, 0.1628, 0.6906], ["O", 0.128, 0.2762, 0.6248], ["O", 0.1947, 0.0106, 0.7664], ["O", 0.3148, 0.0222, 0.8379], ["Sn", 0.0484, 0.0532, 0.7379], ["O", 0.0494, 0.4891, 0.6478], ["O", 0.5353, 0.0893, 0.8597], ["O", 0.8586, 0.6882, 0.5202], ["O", 0.5162, 0.9557, 0.5209], ["Si", 0.836, 0.781, 0.952], ["O", 0.4925, 0.2979, 0.959], ["O", 0.7712, 0.0115, 0.5425], ["O", 0.8041, 0.5892, 0.6601], ["Sn", 0.6922, 0.5498, 0.9097], ["Sn", 0.5266, 0.1627, 0.9199], ["O", 0.0542, 0.4598, 0.8662], ["O", 0.3993, 0.6821, 0.5877], ["Sn", 0.8158, 0.0169, 0.7899], ["O", 0.4653, 0.3691, 0.8132], ["O", 0.7536, 0.8526, 0.7986], ["Sn", 0.4948, 0.3578, 0.6631], ["O", 0.3503, 0.7061, 0.824], ["Sn", 0.5852, 0.1241, 0.7169], ["O", 0.1338, 0.8462, 0.8339], ["Si", 0.7226, 0.0804, 0.5825], ["O", 0.5543, 0.2039, 0.6643], ["O", 0.1758, 0.3897, 0.7036], ["Si", 0.1937, 0.2384, 0.9328], ["O", 0.0096, 0.0135, 0.6179], ["O", 0.4322, 0.913, 0.7696], ["O", 0.4643, 0.3773, 0.7261], ["O", 0.7428, 0.3637, 0.5303], ["O", 0.871, 0.4635, 0.4782], ["O", 0.0875, 0.6263, 0.8066], ["O", 0.8959, 0.6963, 0.7497], ["Sn", 0.4974, 0.6694, 0.8511], ["Sn", 0.762, 0.6834, 0.7148], ["Sn", 0.8215, 0.2822, 0.7702], ["Sn", 0.072, 0.8067, 0.8914], ["O", 0.8035, 0.4379, 0.8908], ["O", 0.2805, 0.4695, 0.8807], ["Sn", 0.3931, 0.9811, 0.6648], ["O", 0.6595, 0.4007, 0.6382], ["Sn", 0.4348, 0.0574, 0.5683], ["O", 0.6641, 0.6092, 0.4769], ["O", 0.8964, 0.1259, 0.7493], ["Sn", 0.2081, 0.9893, 0.5235], ["O", 0.978, 0.7786, 0.9443], ["O", 0.16, 0.7594, 0.7463], ["O", 0.3195, 0.9166, 0.5636], ["Sn", 0.3634, 0.0661, 0.7734], ["O", 0.6867, 0.5133, 0.724], ["Sn", 0.7694, 0.3945, 0.6861], ["O", 0.8544, 0.3336, 0.9738], ["Sn", 0.2212, 0.4668, 0.644], ["O", 0.561, 0.9705, 0.6823], ["O", 0.6283, 0.5751, 0.5602], ["Sn", 0.8505, 0.3384, 0.5798], ["O", 0.6816, 0.0024, 0.749], ["O", 0.9101, 0.3719, 0.7212], ["O", 0.754, 0.9963, 0.6232], ["O", 0.0664, 0.235, 0.9516], ["Sn", 0.0486, 0.3114, 0.8384], ["O", 0.1782, 0.6805, 0.985], ["O", 0.168, 0.6579, 0.8937], ["O", 0.0304, 0.0016, 0.8852], ["O", 0.2252, 0.3297, 0.5096], ["O", 0.7721, 0.863, 0.9182], ["O", 0.2568, 0.6255, 0.6621], ["O", 0.2375, 0.4622, 0.5804], ["Sn", 0.7657, 0.8212, 0.8593], ["Sn", 0.763, 0.5386, 0.5224], ["O", 0.9259, 0.21, 0.875], ["Sn", 0.1405, 0.0144, 0.8304], ["O", 0.1074, 0.4896, 0.9422], ["O", 0.4931, 0.5274, 0.6468], ["O", 0.4447, 0.7123, 0.506], ["Sn", 0.4139, 0.4248, 0.9259], ["O", 0.4509, 0.0078, 0.9285], ["Sn", 0.0475, 0.7051, 0.5218], ["O", 0.6148, 0.7486, 0.7304], ["O", 0.3048, 0.2239, 0.7853], ["O", 0.975, 0.94, 0.7846], ["O", 0.0678, 0.8771, 0.5172], ["O", 0.6574, 0.2491, 0.8895], ["O", 0.9923, 0.3333, 0.5493], ["Sn", 0.1505, 0.3004, 0.5612], ["O", 0.3961, 0.094, 0.7124], ["O", 0.7119, 0.2577, 0.7206], ["O", 0.6772, 0.3647, 0.7959], ["O", 0.339, 0.3476, 0.6458], ["O", 0.8274, 0.0001, 0.8548], ["O", 0.8592, 0.8806, 0.4819], ["O", 0.3455, 0.0996, 0.6214], ["O", 0.6359, 0.4827, 0.9609], ["Sn", 0.4784, 0.8121, 0.5534], ["O", 0.6738, 0.6789, 0.8693], ["O", 0.8402, 0.0992, 0.9312], ["O", 0.0668, 0.1541, 0.8099], ["O", 0.208, 0.867, 0.9243], ["Sn", 0.1681, 0.8043, 0.6868], ["O", 0.8823, 0.3338, 0.6431], ["O", 0.0205, 0.9182, 0.7011], ["O", 0.8847, 0.7928, 0.5955], ["O", 0.7474, 0.1655, 0.8087], ["O", 0.4254, 0.2819, 0.8855], ["Sn", 0.0034, 0.7646, 0.7906], ["O", 0.3522, 0.1064, 0.5153], ["Sn", 0.3267, 0.5733, 0.5438], ["O", 0.7854, 0.8261, 0.6749], ["O", 0.2728, 0.3406, 0.9524], ["O", 0.4275, 0.4846, 0.5088], ["Sn", 0.2409, 0.6457, 0.7856], ["O", 0.4239, 0.7745, 0.8967], ["O", 0.3565, 0.8126, 0.6819], ["Sn", 0.9534, 0.6177, 0.6196], ["Sn", 0.8035, 0.848, 0.5427], ["Sn", 0.5898, 0.8651, 0.7724], ["Sn", 0.4391, 0.94, 0.8714], ["O", 0.7902, 0.6526, 0.9481], ["Sn", 0.6445, 0.8757, 0.6384], ["Sn", 0.811, 0.2855, 0.9157], ["O", 0.8368, 0.5153, 0.5851], ["O", 0.0687, 0.6326, 0.4675], ["O", 0.192, 0.3921, 0.8034], ["O", 0.4852, 0.9071, 0.6113], ["Sn", 0.9261, 0.8935, 0.6462], ["O", 0.5606, 0.849, 0.8381], ["O", 0.0316, 0.7468, 0.6537], ["O", 0.2239, 0.6889, 0.5197], ["O", 0.2546, 0.1183, 0.9371], ["O", 0.0607, 0.6235, 0.5738], ["O", 0.5892, 0.1148, 0.5805], ["Sn", 0.2897, 0.3701, 0.7494], ["O", 0.5628, 0.6129, 0.7977], ["O", 0.6523, 0.8109, 0.572], ["O", 0.5898, 0.714, 0.6467], ["O", 0.3008, 0.9116, 0.4759], ["O", 0.6254, 0.1347, 0.9732], ["O", 0.3585, 0.5664, 0.9544], ["O", 0.3315, 0.5345, 0.7544], ["O", 0.9267, 0.364, 0.8038], ["O", 0.8266, 0.8509, 0.9945], ["O", 0.5229, 0.1513, 0.776], ["Sn", 0.6556, 0.5676, 0.6193], ["Si", 0.1469, 0.5158, 0.896], ["Sn", 0.5926, 0.2334, 0.8269], ["O", 0.1102, 0.077, 0.4825], ["O", 0.7998, 0.1876, 0.59], ["Sn", 0.028, 0.3262, 0.6774], ["O", 0.1655, 0.1212, 0.5671], ["O", 0.5211, 0.527, 0.8886], ["O", 0.3786, 0.8228, 0.9818], ["Sn", 0.416, 0.6791, 0.6505], ["O", 0.2173, 0.9634, 0.6645], ["O", 0.1821, 0.254, 0.879], ["O", 0.9296, 0.768, 0.8523]]}, "definitions": "The barrier for holes is the channel's valence edge less the insulator's, and that for electrons is the insulator's conduction edge less the channel's. By our own rule, the glass's valence edge passes over one filled level for every 20 anions, which in oxides usually puts it 0.2 to 0.7 eV under the highest, and with nitrogen can put it further. Its conduction edge passes over up to as many empty levels that are spread over fewer than ten atoms.", "notes_on_the_results": {"why_null": "Most of this design's stacks have no gap, so charge can cross their interfaces and pin the line-up. The mean barriers are left null, as are those of each stack with no gap."}, "run_times": ["r²SCAN and HSE06 on the channel's crystal in our DFT code (8 atoms): 279 s on 16 vCPUs (AMD EPYC).", "melt, quench and vibrations of the glass with PET-MAD, 6 runs (111 atoms): 1,186 to 2,713 s each on 4 vCPUs (AMD EPYC, Intel Xeon).", "r²SCAN relaxation of the glass in our DFT code, 6 runs (111 atoms): 157 to 743 s each on 16 vCPUs (AMD EPYC, Intel Xeon).", "levels of the glass in our DFT code, once with HSE06 and twice with dielectric-dependent PBE0, 6 runs (111 atoms): 330 to 728 s each on 16 vCPUs (AMD EPYC, Intel Xeon).", "melt and quench of the insulator on the channel with PET-MAD, 10 runs (250 atoms): 795 to 1,594 s each on 16 vCPUs (AMD EPYC, Intel Xeon).", "r²SCAN relaxation of the stack in our DFT code, 10 runs (250 atoms): 312 to 698 s each on 16 vCPUs (AMD EPYC, Intel Xeon)."]}